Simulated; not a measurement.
{"series": "Wet etching by HF, with 2 further water molecules: Si–SiH₃, with H or SiH₃ on the centre", "what_changes": "the number of SiH₃ groups on the centre", "about": "These values are gathered from the members' own records, and the series may have further members that aren't given here. A pair of members is compared in the methods that have both. The methods disagree on it if two put it in opposite orders, each by more than any stated margin, and it's otherwise too close to tell if one is within that margin. Signs are counted likewise. A percentage is null where the mean size is within the margin. Agreement between methods doesn't show that they're right.", "quantities": [{"quantity": "the free-energy barrier at 25 °C, in kJ/mol, as the largest rise from the separate reactants, their complex or an intermediate", "methods_and_checks": ["Each cluster is a free molecule, whose name gives the bond that breaks after a dash, or as atoms 1 and 2 of its SMILES, and one step's rate isn't a film's etch rate. The functionals' values are def2-TZVPD single points by PySCF 2.15.1, in SMD water unless another continuum is named, on B3LYP-D4's structures, which a learned potential proposed, and with B3LYP-D4's vibrations. Any CCSD(T) is Psi4 1.11's DLPNO, with MP2's correction to the basis limit and ωB97M-V's solvation. The separate reactants are the cluster alone, and the etchant with its waters, each at 1 mol/L but for water, which is pure. Every method's barrier is along the path whose top is the lowest found by ωB97M-V, though it may start from a minimum beside that path, and every method's highest free energy is on that same path, which needn't be the lowest by the other methods. These calculations missed their check against measurements. ωB97M-V's barriers are 13 kJ/mol (17%) off on average for molecules in water, and order 49 of 53 clearly different pairs rightly, but its differences are about as far off as the measured ones are large. Against films' etch rates it's 27 kJ/mol (30%) off for Si, Ge and their compounds, and 44 (54%) too low for metals' oxides. It orders only 24 of 35 clear pairs of films rightly, and wrongly makes nitride faster than silica in dilute HF, and Ge slower than Si in H₂O₂."], "members": [{"member": "SiH₃–SiH₃", "note": "Associative.", "ωB97M-V": 114.6, "PBE0-D3(BJ)": 113.7, "r²SCAN-D4": 109.6, "LC-ωPBE-D3(BJ)": 124.6, "CCSD(T)": 131.4, "ωB97M-V in C-PCM": 137.0}, {"member": "SiH₂(SiH₃)–SiH₃", "note": "Associative.", "ωB97M-V": 120.2, "PBE0-D3(BJ)": 120.3, "r²SCAN-D4": 115.5, "LC-ωPBE-D3(BJ)": 130.9, "CCSD(T)": 139.4, "ωB97M-V in C-PCM": 143.2}, {"member": "SiH(SiH₃)₂–SiH₃", "note": "Direct.", "ωB97M-V": 134.6, "PBE0-D3(BJ)": 137.8, "r²SCAN-D4": 132.6, "LC-ωPBE-D3(BJ)": 148.5, "CCSD(T)": 154.6, "ωB97M-V in C-PCM": 151.4}], "agreement": {"margin": 4.0, "all methods": {"on_each_member's_sign": {"agree": 3, "disagree": 0}, "on_each_pair's_order": {"agree": 3, "disagree": 0}}, "PBE0-D3(BJ) against ωB97M-V": {"on_each_member's_sign": {"agree": 3, "disagree": 0}, "on_each_pair's_order": {"agree": 3, "disagree": 0}, "mean_difference": 0.8, "mean_absolute_difference_as_percent_of_the_mean_size": 1.1, "mean_absolute_difference_in_changes_between_members_as_percent_of_their_mean_size": 20.5}, "r²SCAN-D4 against ωB97M-V": {"on_each_member's_sign": {"agree": 3, "disagree": 0}, "on_each_pair's_order": {"agree": 3, "disagree": 0}, "mean_difference": -3.9, "mean_absolute_difference_as_percent_of_the_mean_size": 3.2, "mean_absolute_difference_in_changes_between_members_as_percent_of_their_mean_size": 15.0}, "LC-ωPBE-D3(BJ) against ωB97M-V": {"on_each_member's_sign": {"agree": 3, "disagree": 0}, "on_each_pair's_order": {"agree": 3, "disagree": 0}, "mean_difference": 11.5, "mean_absolute_difference_as_percent_of_the_mean_size": 9.4, "mean_absolute_difference_in_changes_between_members_as_percent_of_their_mean_size": 19.5}, "CCSD(T) against ωB97M-V": {"on_each_member's_sign": {"agree": 3, "disagree": 0}, "on_each_pair's_order": {"agree": 3, "disagree": 0}, "mean_difference": 18.7, "mean_absolute_difference_as_percent_of_the_mean_size": 15.2, "mean_absolute_difference_in_changes_between_members_as_percent_of_their_mean_size": 16.0}, "ωB97M-V in C-PCM against ωB97M-V": {"on_each_member's_sign": {"agree": 3, "disagree": 0}, "on_each_pair's_order": {"agree": 3, "disagree": 0}, "mean_difference": 20.7, "mean_absolute_difference_as_percent_of_the_mean_size": 16.8, "mean_absolute_difference_in_changes_between_members_as_percent_of_their_mean_size": 31.0}}}, {"quantity": "the path's highest free energy above the separate reactants at 25 °C, in kJ/mol", "methods_and_checks": ["Each cluster is a free molecule, whose name gives the bond that breaks after a dash, or as atoms 1 and 2 of its SMILES, and one step's rate isn't a film's etch rate. The functionals' values are def2-TZVPD single points by PySCF 2.15.1, in SMD water unless another continuum is named, on B3LYP-D4's structures, which a learned potential proposed, and with B3LYP-D4's vibrations. Any CCSD(T) is Psi4 1.11's DLPNO, with MP2's correction to the basis limit and ωB97M-V's solvation. The separate reactants are the cluster alone, and the etchant with its waters, each at 1 mol/L but for water, which is pure. Every method's barrier is along the path whose top is the lowest found by ωB97M-V, though it may start from a minimum beside that path, and every method's highest free energy is on that same path, which needn't be the lowest by the other methods. These calculations missed their check against measurements. ωB97M-V's barriers are 13 kJ/mol (17%) off on average for molecules in water, and order 49 of 53 clearly different pairs rightly, but its differences are about as far off as the measured ones are large. Against films' etch rates it's 27 kJ/mol (30%) off for Si, Ge and their compounds, and 44 (54%) too low for metals' oxides. It orders only 24 of 35 clear pairs of films rightly, and wrongly makes nitride faster than silica in dilute HF, and Ge slower than Si in H₂O₂."], "members": [{"member": "SiH₃–SiH₃", "ωB97M-V": 114.6, "PBE0-D3(BJ)": 113.7, "r²SCAN-D4": 109.6, "LC-ωPBE-D3(BJ)": 124.6, "CCSD(T)": 131.4, "ωB97M-V in C-PCM": 137.0}, {"member": "SiH₂(SiH₃)–SiH₃", "ωB97M-V": 120.2, "PBE0-D3(BJ)": 120.3, "r²SCAN-D4": 115.5, "LC-ωPBE-D3(BJ)": 130.9, "CCSD(T)": 139.4, "ωB97M-V in C-PCM": 143.2}, {"member": "SiH(SiH₃)₂–SiH₃", "ωB97M-V": 134.6, "PBE0-D3(BJ)": 137.8, "r²SCAN-D4": 132.6, "LC-ωPBE-D3(BJ)": 148.5, "CCSD(T)": 154.6, "ωB97M-V in C-PCM": 151.4}], "agreement": {"margin": 4.0, "all methods": {"on_each_member's_sign": {"agree": 3, "disagree": 0}, "on_each_pair's_order": {"agree": 3, "disagree": 0}}, "PBE0-D3(BJ) against ωB97M-V": {"on_each_member's_sign": {"agree": 3, "disagree": 0}, "on_each_pair's_order": {"agree": 3, "disagree": 0}, "mean_difference": 0.8, "mean_absolute_difference_as_percent_of_the_mean_size": 1.1, "mean_absolute_difference_in_changes_between_members_as_percent_of_their_mean_size": 20.5}, "r²SCAN-D4 against ωB97M-V": {"on_each_member's_sign": {"agree": 3, "disagree": 0}, "on_each_pair's_order": {"agree": 3, "disagree": 0}, "mean_difference": -3.9, "mean_absolute_difference_as_percent_of_the_mean_size": 3.2, "mean_absolute_difference_in_changes_between_members_as_percent_of_their_mean_size": 15.0}, "LC-ωPBE-D3(BJ) against ωB97M-V": {"on_each_member's_sign": {"agree": 3, "disagree": 0}, "on_each_pair's_order": {"agree": 3, "disagree": 0}, "mean_difference": 11.5, "mean_absolute_difference_as_percent_of_the_mean_size": 9.4, "mean_absolute_difference_in_changes_between_members_as_percent_of_their_mean_size": 19.5}, "CCSD(T) against ωB97M-V": {"on_each_member's_sign": {"agree": 3, "disagree": 0}, "on_each_pair's_order": {"agree": 3, "disagree": 0}, "mean_difference": 18.7, "mean_absolute_difference_as_percent_of_the_mean_size": 15.2, "mean_absolute_difference_in_changes_between_members_as_percent_of_their_mean_size": 16.0}, "ωB97M-V in C-PCM against ωB97M-V": {"on_each_member's_sign": {"agree": 3, "disagree": 0}, "on_each_pair's_order": {"agree": 3, "disagree": 0}, "mean_difference": 20.7, "mean_absolute_difference_as_percent_of_the_mean_size": 16.8, "mean_absolute_difference_in_changes_between_members_as_percent_of_their_mean_size": 31.0}}}, {"quantity": "the free energy of the whole reaction with the neutral reagent, between separate molecules with no explicit water at 25 °C, in kJ/mol", "methods_and_checks": ["Each cluster is a free molecule, whose name gives the bond that breaks after a dash, or as atoms 1 and 2 of its SMILES, and one step's rate isn't a film's etch rate. The functionals' values are def2-TZVPD single points by PySCF 2.15.1, in SMD water unless another continuum is named, on B3LYP-D4's structures, which a learned potential proposed, and with B3LYP-D4's vibrations. Any CCSD(T) is Psi4 1.11's DLPNO, with MP2's correction to the basis limit and ωB97M-V's solvation. The separate reactants are the cluster alone, and the etchant with its waters, each at 1 mol/L but for water, which is pure.", "Against eight measured equilibria, ωB97M-V's net reactions are 28 kJ/mol (109%) too favourable for the four in which HF replaces a borate's OH, and 6 (47%) off on average for the rest.", "Against the NBS tables (Wagman et al., J. Phys. Chem. Ref. Data 11, Suppl. 2, 1982), ωB97M-V in SMD hydrates a lone HF 14 kJ/mol (43%) too weakly, and a water 4 kJ/mol (16%) too strongly, which by itself makes the side with HF too high."], "members": [{"member": "SiH₃–SiH₃", "ωB97M-V": -116.2, "PBE0-D3(BJ)": -93.1, "r²SCAN-D4": -108.8, "LC-ωPBE-D3(BJ)": -101.3, "CCSD(T)": -111.1, "ωB97M-V in C-PCM": -117.5}, {"member": "SiH₂(SiH₃)–SiH₃", "ωB97M-V": -104.9, "PBE0-D3(BJ)": -81.4, "r²SCAN-D4": -97.3, "LC-ωPBE-D3(BJ)": -89.7, "CCSD(T)": -98.3, "ωB97M-V in C-PCM": -106.2}, {"member": "SiH(SiH₃)₂–SiH₃", "ωB97M-V": -92.4, "PBE0-D3(BJ)": -68.5, "r²SCAN-D4": -85.0, "LC-ωPBE-D3(BJ)": -76.4, "CCSD(T)": -84.6, "ωB97M-V in C-PCM": -93.7}], "agreement": {"margin": 4.0, "all methods": {"on_each_member's_sign": {"agree": 3, "disagree": 0}, "on_each_pair's_order": {"agree": 3, "disagree": 0}}, "PBE0-D3(BJ) against ωB97M-V": {"on_each_member's_sign": {"agree": 3, "disagree": 0}, "on_each_pair's_order": {"agree": 3, "disagree": 0}, "mean_difference": 23.5, "mean_absolute_difference_as_percent_of_the_mean_size": 22.5, "mean_absolute_difference_in_changes_between_members_as_percent_of_their_mean_size": 3.4}, "r²SCAN-D4 against ωB97M-V": {"on_each_member's_sign": {"agree": 3, "disagree": 0}, "on_each_pair's_order": {"agree": 3, "disagree": 0}, "mean_difference": 7.47, "mean_absolute_difference_as_percent_of_the_mean_size": 7.1, "mean_absolute_difference_in_changes_between_members_as_percent_of_their_mean_size": 0.8}, "LC-ωPBE-D3(BJ) against ωB97M-V": {"on_each_member's_sign": {"agree": 3, "disagree": 0}, "on_each_pair's_order": {"agree": 3, "disagree": 0}, "mean_difference": 15.4, "mean_absolute_difference_as_percent_of_the_mean_size": 14.7, "mean_absolute_difference_in_changes_between_members_as_percent_of_their_mean_size": 4.6}, "CCSD(T) against ωB97M-V": {"on_each_member's_sign": {"agree": 3, "disagree": 0}, "on_each_pair's_order": {"agree": 3, "disagree": 0}, "mean_difference": 6.5, "mean_absolute_difference_as_percent_of_the_mean_size": 6.2, "mean_absolute_difference_in_changes_between_members_as_percent_of_their_mean_size": 11.3}, "ωB97M-V in C-PCM against ωB97M-V": {"on_each_member's_sign": {"agree": 3, "disagree": 0}, "on_each_pair's_order": {"agree": 3, "disagree": 0}, "mean_difference": -1.3, "mean_absolute_difference_as_percent_of_the_mean_size": 1.2, "mean_absolute_difference_in_changes_between_members_as_percent_of_their_mean_size": 0.0}}}]}